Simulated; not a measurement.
{"formula": "SrLa3Cu2O8", "space_group": "Amm2", "property": "Bader charges", "method": {"name": "r²SCAN, with Bader's analysis of the density", "program": "our DFT code", "known_error": "In our tests on over 100 crystals, our DFT code's and VASP's mean charges of an element differed by 0.01 e in the median, and by about 0.3 e at most, in perchlorates, where our DFT code's match a calculation with all the electrons."}, "notes": ["Sites are numbered by element in the order of the structure's list, and are given only where an element's atoms differ by 0.05 e or more.", "A Bader charge is not an oxidation state: in a salt it's usually smaller, and in an alloy it also counts how the atoms share the space.", "Our own script averages the atoms' charges, and gives any maximum of the density on a bond between two like atoms of a non-metal or metalloid to those atoms.", "Electrons between the atoms, as in an electride, count as an atom's unless the density has a maximum there.", "The remaining notes are on the crystal's structure and ground state.", "Without a U, r²SCAN can turn an insulating oxide or halide with moments into a metal.", "r²SCAN can give a metal moments that are too large, or that the real one lacks, and can choose the wrong order."], "caution": "The crystal's structure or ground state is in some doubt; see the notes after the results.", "values": {"mean_charges_e": {"Sr": 1.59, "La": 2.11, "Cu": 1.26, "O": -1.31}, "charges_of_unlike_sites_e": {"Cu1": 1.31, "Cu2": 1.21, "O1": -1.36, "O2": -1.33, "O3": -1.38, "O4": -1.39, "O5": -1.24}, "mean_basin_volumes_Å3": {"Sr": 15.8, "La": 17.9, "Cu": 7.7, "O": 12.7}}, "structure": {"cell": {"a": 5.373, "b": 5.372, "c": 12.912}, "sites": [["Sr", "2a", 0, 0, 0], ["La", "2a", 0, 0, 0.2788], ["La", "2b", 0.5, 0, 0.5034], ["La", "2b", 0.5, 0, 0.7813], ["Cu", "2a", 0, 0, 0.6409], ["Cu", "2b", 0.5, 0, 0.1379], ["O", "2a", 0, 0, 0.4686], ["O", "2a", 0, 0, 0.8039], ["O", "2b", 0.5, 0, 0.3259], ["O", "2b", 0.5, 0, 0.9579], ["O", "8f", 0.2539, 0.2527, 0.6441]], "relaxed_in": "r²SCAN", "starting_structure": "a calculated one from the Materials Project"}, "ground_state": {"method": "r²SCAN", "program": "our DFT code", "energy_above_hull_meV_per_atom": 9, "magnetic_order": "ferrimagnetic", "kind_of_order_is_decided_in_this_method": false}, "notes_on_the_results": {"notes": ["The remaining notes are on the crystal's structure and ground state.", "The magnetic order is undecided, since the lowest states are too close to rank with confidence."]}, "run_times": {"this_property": ["Our DFT code, r²SCAN single point with Bader charges (14 atoms, 480 k-points, spin-polarised): 61 s on 16 vCPUs (AMD EPYC)."]}}